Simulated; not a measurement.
{"property": "hyperfine couplings of a paramagnetic defect, as ESR and ENDOR would see them", "host": "rutile SnO₂", "formula": "SnO2", "defect": "Tc on a site of Sn", "symbol": "Tc_Sn", "charge": 2, "spin_S": "1/2", "method": "Every coupling is calculated by DFT, and not measured, in the plane-wave PAW program VASP 6.6.1 (a patched build), with the tensors as in Szász, Hornos, Marsman and Gali (Phys. Rev. B 88, 075202). Each is under its method's name: the screened hybrid HSE06; DD-PBE0, an unscreened hybrid with a share of 1/ε∞ = 0.243 of exact exchange (with ε∞ from r²SCAN in our DFT code); the meta-GGA r²SCAN; or the GGA PBEsol. With less exact exchange a trapped carrier tends to spread further. The cell has 120 sites, on r²SCAN's lattice from our DFT code, with the Γ point alone, a cutoff of 400 eV and the PAW files O, Sn_d_GW and Tc_sv_GW. The starting structure and the spin came from an earlier search over sites, shapes and spins, in r²SCAN and HSE06 in our DFT code. HSE06 relaxed it at that spin, aiming at forces under 0.05 eV/Å. Each method was then made self-consistent at that one structure and spin, from HSE06's orbitals. The contact term includes VASP's perturbative term for the core's polarisation at O and Tc, which VASP finds with a GGA's potential in every method. It leaves out the frozen core's polarisation at Sn. The calculation is scalar-relativistic, with no spin–orbit coupling, and so has no g shift and no orbital term. It has no vibrations either. Nuclear spins, moments and abundances are from EasySpin's table, after Stone (IAEA INDC(NDS)-0658 and 0650).", "lab_check": "For transition-metal guests' own nuclei, the method missed its check against 28 measured couplings: HSE06's median error in a coupling's size was 39%, with 8 within 30%. DD-PBE0's was 39%, r²SCAN's 51% and PBEsol's 48%. Even the 16 d³ and d⁵ ions of V to Fe, which have little orbital moment, were all too small in size in HSE06, by 30 to 57%. The 5 d⁷ and d⁸ ions of Co, Ni and Cu, whose orbital term is left out, were all too large, by 15 to 216%. For nuclei other than transition-metal guests' own, the method passed its check against 73 measured couplings of 45 centres: HSE06's median error in a coupling's size was 7%, with 65 within 30%. DD-PBE0's was 7%, r²SCAN's 10% and PBEsol's 19%. HSE06's median error in 16 measured quadrupole couplings' sizes was 8%, and 58 of 71 centres had the point group of their source's model. Signs weren't checked, and many of the measured values were read from abstracts or from others' tables. Another 8 measured centres have no finished calculation.", "known_error": "In tests in HSE06 on a few centres, the largest coupling of the atom with the most spin changed by up to 7% in a cell twice as large (5 centres, in SiC, AlN, Si₃N₄ and HfO₂), by up to 3% with a higher cutoff and finer grids (9 centres), and by under 1% when relaxed further (10). In the first two of those tests, weaker couplings changed by up to 11% and 6%. All of those were at the Γ point. For five more centres in smaller cells of InGaZnO₄, In₂O₃ and ZnO, three of them at a mean-value point, the higher cutoff and finer grids changed none by over 4%. In narrower gaps the spin reaches further, and the errors are larger: for Se⁺ in Si, in PBEsol, 512 sites on a mesh changed the nearest Si's coupling by about 20%, and a weaker one by over a factor of two. Each PAW file was tested on a few small radicals or free ions, against all-electron X2C in PySCF in the same functional, with the coupling's operator by our own code. Each isotope below has VASP's error in a for the worst test with s-like spin, and for the worst with pure p or d spin, whose a comes from polarisation alone, where there was such a test. Those errors are percentages of the all-electron HSE06 value, and a positive one lies on the side away from zero. With p or d spin, much of r²SCAN's and PBEsol's difference from HSE06 in a is this error in the core's treatment, so b and the atoms' spins compare the functionals more fairly. The field gradients weren't tested in that way. Quadrupole couplings of B, Zn, Ga, Ge and In may be somewhat off. Searching 47 defects again, with three times the random moves, found a state that was over 0.1 eV lower at 5 of their 154 stable charges (3%), all in oxides.", "definitions": "Couplings are for H = S·A·I, with the state's whole spin S, and include the sign of the isotope's magnetic moment. The isotropic part a is the contact term. The axial part b is half of the dipolar principal value of largest size, so an axial tensor has a + 2b along its axis and a − b across it. At g = 2, 28.0 MHz splits a line by 1 mT. Vzz is the electric field gradient's principal value of largest size, and η is |Vxx − Vyy|/|Vzz|. In the methods other than HSE06, b and Vzz are from the principal values whose axes lie nearest to HSE06's. An atom's spin is the net spin, in electrons, of all the space that is nearer to it than to any other atom, so a vacancy's is shared among its neighbours. The parts by angular momentum are those within its PAW sphere, which misses much of a diffuse orbital and can take in some of a neighbour's. Places are in Å from the defect's middle. They and the axes are in the Cartesian frame of the primitive cell below. A small v is a vacancy.", "notes": ["Spin lies in the d shell of Tc. Except in high-spin d⁵ and octahedral d³, the missing orbital term can change its couplings by up to a factor of three, or even their sign."], "structure_in_HSE06": {"in_words": "One Tc lies on a 6-fold site of Sn, with 6 O at 1.89 to 1.93 Å.", "atoms_as_element_x_y_z_spin": ["Tc 0.00 0.00 0.00 0.84", "O -1.33 -1.34 0.00 -0.02", "O 1.33 1.34 0.00 -0.02", "O -0.88 0.88 1.47 0.03", "O -0.88 0.88 -1.47 0.03", "O 0.88 -0.88 1.47 0.03", "O 0.88 -0.88 -1.47 0.03"]}, "spin_on_all_atoms_by_element": {"HSE06": {"O": 0.11, "Sn": 0.05, "Tc": 0.84}, "DD-PBE0": {"O": 0.11, "Sn": 0.05, "Tc": 0.84}, "r²SCAN": {"O": 0.12, "Sn": 0.06, "Tc": 0.82}, "PBEsol": {"O": 0.21, "Sn": 0.07, "Tc": 0.72}}, "isotopes": {"⁹⁹Tc": {"I": "9/2", "γ/2π_MHz/T": 9.629, "Q_barn": -0.129, "natural_abundance_percent": 0.0, "tests_on_radicals": {"with pure d spin": {"all_electron_a_in_HSE06_MHz": -621, "VASP's_error_percent": {"HSE06": 1, "r²SCAN": 2, "PBEsol": 0}}}}, "¹¹⁹Sn": {"I": "1/2", "γ/2π_MHz/T": -15.966, "natural_abundance_percent": 8.59, "tests_on_radicals": {"with s-like spin": {"all_electron_a_in_HSE06_MHz": -4108, "VASP's_error_percent": {"HSE06": -2, "r²SCAN": -3, "PBEsol": 4}}, "with pure p spin": {"all_electron_a_in_HSE06_MHz": -1134, "VASP's_error_percent": {"HSE06": -9, "r²SCAN": -22, "PBEsol": 8}}, "VASP's_error_in_b_in_HSE06_percent": 0}}, "¹⁷O": {"I": "5/2", "γ/2π_MHz/T": -5.774, "Q_barn": -0.0256, "natural_abundance_percent": 0.038, "tests_on_radicals": {"with s-like spin": {"all_electron_a_in_HSE06_MHz": -275, "VASP's_error_percent": {"HSE06": 3, "r²SCAN": 15, "PBEsol": 6}}, "with pure p spin": {"all_electron_a_in_HSE06_MHz": -58.8, "VASP's_error_percent": {"HSE06": 5, "r²SCAN": 69, "PBEsol": 19}}, "VASP's_error_in_b_in_HSE06_percent": 2}}}, "about_the_shells": "No symmetry was imposed on the runs. The approximate point group has those of the crystal's operations that keep the nearby atoms within 0.07 Å (0.2 Å in a flexible network, if its bonds match), and the main spins and their couplings within 15%, in HSE06 or on a mesh if one was run. Spins and tensors are averaged over it, since the supercell and its k-point often have less symmetry than the defect. Where they split like nuclei by more than that, the group found is too low. A shell is the nuclei of one element that lie about as far from the defect's middle and whose principal values match within about 5% of the largest, by symmetry or by chance. Its values are their mean, and its place, neighbours and axis are those of one of them. Only the defect's own atoms, those with the most spin and the most strongly coupled are given, and none that lies nearly as close to the defect's image in the next cell. The values are for one frozen structure, whose spin can be gathered on fewer atoms than ESR finds. A real centre that hops or tunnels between like distortions shows their average, and one on another of the host's sites may differ.", "approximate_point_group": "D2h", "shells": [{"nucleus": "⁹⁹Tc", "count": 1, "role": "the defect's own and the one with the most spin in HSE06", "place_Å": "0.00 0.00 0.00", "neighbours": "6 O at 1.89 to 1.93 Å", "spin_on_each_atom": {"HSE06": 0.844, "DD-PBE0": 0.842, "r²SCAN": 0.821, "PBEsol": 0.723}, "spin_in_its_sphere_in_HSE06": {"s": 0.005, "p": 0.004, "d": 0.821, "f": 0.001}, "isotropic_a_MHz": {"HSE06": -280, "DD-PBE0": -294, "r²SCAN": -268, "PBEsol": -145}, "core's_part_of_a_in_HSE06_MHz": -88.2, "axial_b_MHz": {"HSE06": -137, "DD-PBE0": -136, "r²SCAN": -122, "PBEsol": -123}, "principal_values_in_HSE06_MHz": [-553, -168, -118], "axis_of_b_in_HSE06": "0.71 0.71 0.00", "quadrupole_coupling_eQVzz/h_MHz": {"HSE06": -27.7, "DD-PBE0": -27.6, "r²SCAN": -23.9, "PBEsol": -22.4}, "η_in_HSE06": 0.89}, {"nucleus": "¹¹⁹Sn", "count": 2, "place_Å": "0.00 0.00 3.21", "from_the_nearest_atom_with_the_most_spin_Å": 3.21, "neighbours": "6 O at 2.04 to 2.14 Å", "spin_on_each_atom": {"HSE06": 0.017, "DD-PBE0": 0.017, "r²SCAN": 0.019, "PBEsol": 0.023}, "spin_in_its_sphere_in_HSE06": {"s": 0.013, "p": 0.01, "d": 0.004, "f": 0.001}, "isotropic_a_MHz": {"HSE06": -590, "DD-PBE0": -594, "r²SCAN": -805, "PBEsol": -994}, "axial_b_MHz": {"HSE06": -20.4, "DD-PBE0": -20.5, "r²SCAN": -20.3, "PBEsol": -22.8}, "principal_values_in_HSE06_MHz": [-631, -572, -568], "axis_of_b_in_HSE06": "0.00 0.00 1.00"}, {"nucleus": "¹¹⁹Sn", "count": 4, "place_Å": "2.41 -2.41 1.59", "from_the_nearest_atom_with_the_most_spin_Å": 3.76, "neighbours": "6 O at 2.04 to 2.17 Å", "spin_on_each_atom": {"HSE06": 0.003, "DD-PBE0": 0.003, "r²SCAN": 0.003, "PBEsol": 0.003}, "spin_in_its_sphere_in_HSE06": {"s": 0.001, "p": 0.002, "d": 0.002}, "isotropic_a_MHz": {"HSE06": -56.0, "DD-PBE0": -56.8, "r²SCAN": -76.4, "PBEsol": -80.4}, "axial_b_MHz": {"HSE06": -4.47, "DD-PBE0": -4.5, "r²SCAN": -4.74, "PBEsol": -5.03}, "principal_values_in_HSE06_MHz": [-64.9, -51.9, -51.1], "axis_of_b_in_HSE06": "0.70 -0.70 0.17"}, {"nucleus": "¹⁷O", "count": 4, "place_Å": "0.88 -0.88 1.47", "from_the_nearest_atom_with_the_most_spin_Å": 1.93, "neighbours": "1 Tc at 1.93 Å and 2 Sn at 2.14 to 2.17 Å", "spin_on_each_atom": {"HSE06": 0.026, "DD-PBE0": 0.026, "r²SCAN": 0.028, "PBEsol": 0.036}, "spin_in_its_sphere_in_HSE06": {"p": 0.004}, "isotropic_a_MHz": {"HSE06": 0.64, "DD-PBE0": 0.57, "r²SCAN": -3.75, "PBEsol": -1.42}, "core's_part_of_a_in_HSE06_MHz": 0.82, "axial_b_MHz": {"HSE06": -6.67, "DD-PBE0": -6.65, "r²SCAN": -6.26, "PBEsol": -5.85}, "principal_values_in_HSE06_MHz": [-12.7, 10.5, 4.1], "axis_of_b_in_HSE06": "-0.61 0.61 0.51", "quadrupole_coupling_eQVzz/h_MHz": {"HSE06": 3.0, "DD-PBE0": 2.99, "r²SCAN": 2.8, "PBEsol": 2.93}, "η_in_HSE06": 0.58}, {"nucleus": "¹⁷O", "count": 4, "place_Å": "1.44 1.45 3.18", "from_the_nearest_atom_with_the_most_spin_Å": 3.78, "neighbours": "3 Sn at 2.04 to 2.10 Å", "spin_on_each_atom": {"HSE06": 0.01, "DD-PBE0": 0.01, "r²SCAN": 0.011, "PBEsol": 0.015}, "spin_in_its_sphere_in_HSE06": {"s": 0.001, "p": 0.008}, "isotropic_a_MHz": {"HSE06": -6.53, "DD-PBE0": -6.54, "r²SCAN": -8.22, "PBEsol": -9.85}, "core's_part_of_a_in_HSE06_MHz": 1.29, "axial_b_MHz": {"HSE06": -1.86, "DD-PBE0": -1.87, "r²SCAN": -2.1, "PBEsol": -2.54}, "principal_values_in_HSE06_MHz": [-10.2, -4.7, -4.65], "axis_of_b_in_HSE06": "0.70 0.70 0.16", "quadrupole_coupling_eQVzz/h_MHz": {"HSE06": 6.89, "DD-PBE0": 6.87, "r²SCAN": 6.63, "PBEsol": 6.78}, "η_in_HSE06": 0.22}, {"nucleus": "¹⁷O", "count": 2, "place_Å": "1.33 1.34 0.00", "from_the_nearest_atom_with_the_most_spin_Å": 1.89, "neighbours": "1 Tc at 1.89 Å and 2 Sn at 2.21 Å", "spin_on_each_atom": {"HSE06": -0.022, "DD-PBE0": -0.021, "r²SCAN": -0.022, "PBEsol": -0.013}, "spin_in_its_sphere_in_HSE06": {"s": -0.001, "p": -0.024}, "isotropic_a_MHz": {"HSE06": 2.08, "DD-PBE0": 2.04, "r²SCAN": 2.14, "PBEsol": 0.86}, "core's_part_of_a_in_HSE06_MHz": -3.9, "axial_b_MHz": {"HSE06": 2.54, "DD-PBE0": 2.49, "r²SCAN": 2.32, "PBEsol": 1.67}, "principal_values_in_HSE06_MHz": [7.15, -1.07, 0.16], "axis_of_b_in_HSE06": "0.71 -0.71 0.00", "quadrupole_coupling_eQVzz/h_MHz": {"HSE06": 2.8, "DD-PBE0": 2.78, "r²SCAN": 2.65, "PBEsol": 2.72}, "η_in_HSE06": 0.64}, {"nucleus": "¹⁷O", "count": 4, "place_Å": "1.47 -3.31 0.00", "from_the_nearest_atom_with_the_most_spin_Å": 3.62, "neighbours": "3 Sn at 2.05 to 2.07 Å", "spin_on_each_atom": {"HSE06": 0.001, "DD-PBE0": 0.001, "r²SCAN": 0.001, "PBEsol": 0.002}, "isotropic_a_MHz": {"HSE06": -1.02, "DD-PBE0": -1.02, "r²SCAN": -1.13, "PBEsol": -1.03}, "core's_part_of_a_in_HSE06_MHz": 0.06, "axial_b_MHz": {"HSE06": -0.41, "DD-PBE0": -0.41, "r²SCAN": -0.42, "PBEsol": -0.52}, "principal_values_in_HSE06_MHz": [-1.83, -0.79, -0.44], "axis_of_b_in_HSE06": "0.24 0.97 0.00", "quadrupole_coupling_eQVzz/h_MHz": {"HSE06": 6.74, "DD-PBE0": 6.72, "r²SCAN": 6.46, "PBEsol": 6.61}, "η_in_HSE06": 0.07}, {"nucleus": "¹⁷O", "count": 4, "place_Å": "3.29 3.31 3.21", "from_the_nearest_atom_with_the_most_spin_Å": 5.67, "neighbours": "3 Sn at 2.04 to 2.07 Å", "spin_on_each_atom": {"HSE06": 0.001, "DD-PBE0": 0.001, "r²SCAN": 0.001, "PBEsol": 0.002}, "spin_in_its_sphere_in_HSE06": {"p": 0.001}, "isotropic_a_MHz": {"HSE06": -0.45, "DD-PBE0": -0.45, "r²SCAN": -0.68, "PBEsol": -1.22}, "core's_part_of_a_in_HSE06_MHz": 0.09, "axial_b_MHz": {"HSE06": -0.2, "DD-PBE0": -0.2, "r²SCAN": -0.26, "PBEsol": -0.35}, "principal_values_in_HSE06_MHz": [-0.86, -0.26, -0.23], "axis_of_b_in_HSE06": "0.71 0.71 -0.02", "quadrupole_coupling_eQVzz/h_MHz": {"HSE06": 6.67, "DD-PBE0": 6.65, "r²SCAN": 6.4, "PBEsol": 6.56}, "η_in_HSE06": 0.13}], "agreement_between_methods": {"about": "Each is against HSE06. The overlap is 1 − Σ|s − s′|/Σ(|s| + |s′|) over all atoms, and is 1 where their spins are the same. The counts and the mean are over the shells above that have a principal value of 5 MHz or more in HSE06, and the mean is of the changes' sizes, in the principal value whose axis lies nearest to that of HSE06's largest. DD-PBE0 has nearly HSE06's share of exact exchange in this host, so their agreement is little test.", "DD-PBE0": {"overlap_of_the_atoms'_spins": 1.0, "shells_with_the_same_sign_of_a": "6 of 6", "same_strongest_shell": true, "mean_change_in_the_largest_principal_value_percent": 1}, "r²SCAN": {"overlap_of_the_atoms'_spins": 0.98, "shells_with_the_same_sign_of_a": "5 of 6", "same_strongest_shell": true, "mean_change_in_the_largest_principal_value_percent": 21}, "PBEsol": {"overlap_of_the_atoms'_spins": 0.89, "shells_with_the_same_sign_of_a": "5 of 6", "same_strongest_shell": true, "mean_change_in_the_largest_principal_value_percent": 37}}, "host_crystal": {"space_group": "P4_2/mnm", "primitive_cell_Å": ["0.0000 0.0000 3.2007", "4.7596 0.0000 0.0000", "0.0000 4.7596 0.0000"], "supercell_matrix": [[-2, 2, -1], [2, -1, -2], [-2, -2, 1]], "nearest_image_Å": 12.4}, "run_times": ["a rough start in PBEsol or PBEsol+U, an HSE06 relaxation, and the couplings in HSE06 and then in the three other methods, in VASP (120 atoms): 14,706 s on 16 vCPUs (AMD EPYC)."]}